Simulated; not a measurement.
{"material": "amorphous Sc₀.₈Si₀.₂O₁.₆ on Ge", "family": "amorphous insulators on silicon, germanium and other cubic channels", "design": {"channel": "Ge", "host": "Sc", "guest": "Si", "share": 0.2, "nitrogen": 0}, "what": "one cell of amorphous Sc₀.₈Si₀.₂O₁.₆", "formula": "Sc32O64Si8", "method": "Quenched from the melt with the learned potential PET-MAD, which also gave the vibrations, and relaxed with its cell in r²SCAN (our DFT code). The gap with vibrations is from one snapshot, so its difference from the gap at rest is noisy. A gap is at Γ. It passes over one filled level for every 20 anions, and up to as many empty ones that are spread over fewer than ten atoms. The number of empty levels that are passed over is 1 in r²SCAN, 0 in HSE06, and in dielectric-dependent PBE0 0 at rest and 0 in the snapshot. So those four gaps may not all end on the same level. With no empty level passed over in each, and the same filled ones, the gaps would be 4.45, 5.67, 6.56 and 6.30 eV. Our DFT code is version 0.2.0, and VASP is version 6.6.1, in our patched build r10. PET-MAD gives forces in two ways, as the gradient of its energy and by a quicker direct prediction, which needn't agree with it. This cell was quenched with the gradient, and the glasses in the method's own check against measurements with the direct forces. The optical permittivity is from r²SCAN in VASP.", "check_against_measurements": {"summary": "This method failed its check, against internal photoemission from one group on 12 channels and photoemission from seven groups on silicon. Between channels, a change in the insulator's conduction edge over the channel's valence edge was 0.68 eV off (root mean square), where 0.5 was allowed and predicting no change gives 0.70. A change of insulator was 0.69 eV off for electrons, against 0.64, and 0.87 for holes, against 0.92. Without silica, both were about twice as far off as predicting no change. Against internal photoemission, the conduction edges of insulators other than silica lay 0.5 eV too low on silicon, on average, and 0.5 eV too high on germanium. Barriers for holes were 0.7 eV too high on average, and Al₂O₃'s and HfO₂'s on silicon 0.9 to 2.3 eV too high. Nine of the alloy channels weren't compared, SiGe among them. The channel's gap, which the barrier for electrons subtracts, is unchecked, as are the density, the permittivity and the bonds.", "properties": {}}, "caveats": ["By our own rule, a cell is partly crystallised if its cations' strongest Bragg peak is over half a perfect crystal's. Glassy ones have 0.15 to 0.4 of it, and some lie between.", "The hybrid's gaps of these glasses can miss those of real films by about 2 eV either way. Silica's is 9.9 eV against a measured 8.9 (Afanas'ev and Stesmans, 2000)."], "quench_ps": 13.8, "partly_crystallised": false, "density_g_cm3": 3.532, "optical_permittivity_zz": 3.797, "gap_ev": {"r2scan": 4.515, "hse06": 5.668, "dielectric_dependent_pbe0": 6.562, "dielectric_dependent_pbe0_with_vibrations": 6.3}, "cations": {"Sc": {"anions_around": 6.219, "median_bond_angstrom": 2.131}, "Si": {"anions_around": 4.0, "median_bond_angstrom": 1.634}}, "largest_force_left_ev_angstrom": 0.049, "structure_from_learned_potential": {"lattice_angstrom": [[10.903, 0.0, 0.0], [0.0, 10.903, 0.0], [0.0, 0.0, 10.903]], "sites_fractional": [["Sc", 0.8892, 0.4308, 0.3566], ["O", 0.7048, 0.1096, 0.3766], ["O", 0.0742, 0.19, 0.9055], ["Sc", 0.9212, 0.1897, 0.6516], ["Si", 0.5651, 0.9526, 0.0843], ["O", 0.1349, 0.5813, 0.0536], ["O", 0.5647, 0.8132, 0.1486], ["Si", 0.037, 0.68, 0.6278], ["O", 0.6916, 0.9897, 0.0099], ["O", 0.2841, 0.8702, 0.1951], ["O", 0.0487, 0.1187, 0.5266], ["Si", 0.5922, 0.1772, 0.6915], ["O", 0.3534, 0.9582, 0.645], ["O", 0.1365, 0.9934, 0.7063], ["Sc", 0.7812, 0.436, 0.6748], ["Sc", 0.557, 0.3815, 0.918], ["Si", 0.1199, 0.4754, 0.1588], ["O", 0.7265, 0.7355, 0.4499], ["Sc", 0.1981, 0.5279, 0.4225], ["Sc", 0.5207, 0.8779, 0.6247], ["O", 0.7937, 0.543, 0.2564], ["Sc", 0.362, 0.286, 0.2124], ["Sc", 0.9673, 0.3419, 0.9221], ["O", 0.4863, 0.7022, 0.5601], ["O", 0.8874, 0.044, 0.7656], ["O", 0.261, 0.1643, 0.0947], ["O", 0.1519, 0.7702, 0.6068], ["Sc", 0.6474, 0.4269, 0.208], ["O", 0.7114, 0.8501, 0.6642], ["O", 0.273, 0.3565, 0.4118], ["O", 0.8785, 0.9735, 0.4707], ["O", 0.4495, 0.9288, 0.9936], ["Sc", 0.9243, 0.9088, 0.1248], ["Sc", 0.0356, 0.1752, 0.1181], ["O", 0.8887, 0.0753, 0.1976], ["Si", 0.2696, 0.0674, 0.701], ["O", 0.6283, 0.3099, 0.0706], ["O", 0.0657, 0.2122, 0.2982], ["Sc", 0.2691, 0.9757, 0.0405], ["Sc", 0.1912, 0.1878, 0.4257], ["O", 0.2629, 0.4411, 0.1846], ["Sc", 0.3058, 0.5234, 0.9709], ["Sc", 0.5105, 0.0904, 0.369], ["Sc", 0.4095, 0.7203, 0.2272], ["Si", 0.7766, 0.7414, 0.5908], ["O", 0.2987, 0.0846, 0.8467], ["Sc", 0.3938, 0.3357, 0.556], ["O", 0.3392, 0.1379, 0.3347], ["O", 0.9496, 0.362, 0.7298], ["Sc", 0.424, 0.5923, 0.6965], ["Sc", 0.7365, 0.1695, 0.1256], ["Sc", 0.7554, 0.9317, 0.8347], ["Sc", 0.5109, 0.724, 0.9463], ["O", 0.9252, 0.7695, 0.5877], ["O", 0.5466, 0.9306, 0.445], ["O", 0.2587, 0.6224, 0.801], ["O", 0.179, 0.4019, 0.876], ["O", 0.5546, 0.0618, 0.1843], ["O", 0.7254, 0.2477, 0.6623], ["O", 0.5302, 0.1905, 0.5499], ["O", 0.8788, 0.2755, 0.4874], ["O", 0.5472, 0.6031, 0.297], ["O", 0.2387, 0.6863, 0.3244], ["O", 0.0791, 0.006, 0.0621], ["O", 0.4447, 0.776, 0.7806], ["O", 0.7824, 0.3062, 0.268], ["O", 0.7491, 0.6121, 0.651], ["Sc", 0.6013, 0.5857, 0.4775], ["O", 0.2737, 0.1934, 0.6204], ["O", 0.6949, 0.7298, 0.8943], ["Si", 0.164, 0.8092, 0.2659], ["Si", 0.748, 0.596, 0.9421], ["O", 0.1146, 0.8997, 0.3722], ["O", 0.054, 0.7812, 0.1672], ["O", 0.1744, 0.8515, 0.9124], ["O", 0.5301, 0.3151, 0.3207], ["O", 0.5243, 0.4587, 0.5931], ["O", 0.6066, 0.0381, 0.7366], ["O", 0.8896, 0.6005, 0.9827], ["O", 0.6533, 0.5736, 0.0603], ["O", 0.2841, 0.4859, 0.605], ["O", 0.0593, 0.4998, 0.2948], ["Sc", 0.9125, 0.1328, 0.3755], ["Sc", 0.6839, 0.2774, 0.452], ["O", 0.0223, 0.6354, 0.7684], ["O", 0.3926, 0.3563, 0.0054], ["O", 0.7916, 0.8446, 0.2339], ["O", 0.0518, 0.5551, 0.5466], ["Sc", 0.0382, 0.7087, 0.9602], ["O", 0.8656, 0.2248, 0.0113], ["Sc", 0.1444, 0.4881, 0.7267], ["Sc", 0.7285, 0.9217, 0.389], ["Sc", 0.0398, 0.0042, 0.8735], ["Sc", 0.7025, 0.6897, 0.2156], ["O", 0.5129, 0.2665, 0.78], ["O", 0.3848, 0.6598, 0.066], ["O", 0.9178, 0.8666, 0.9391], ["O", 0.7309, 0.4695, 0.8565], ["Sc", 0.2607, 0.2428, 0.9298], ["O", 0.4785, 0.5451, 0.8696], ["O", 0.7417, 0.4542, 0.4788], ["Sc", 0.2614, 0.8127, 0.7581], ["Sc", 0.0446, 0.9311, 0.5356], ["O", 0.0435, 0.3666, 0.0935]]}, "structure_after_r2scan": {"lattice_angstrom": [[10.952, -0.061, -0.168], [-0.061, 11.022, -0.068], [-0.168, -0.068, 10.469]], "sites_fractional": [["Sc", 0.8935, 0.4093, 0.3609], ["O", 0.6903, 0.1045, 0.4227], ["O", 0.0544, 0.1811, 0.8395], ["Sc", 0.9378, 0.1876, 0.6834], ["Si", 0.5785, 0.9489, 0.0893], ["O", 0.1137, 0.545, 0.0241], ["O", 0.5776, 0.8111, 0.1558], ["Si", 0.0262, 0.6745, 0.6175], ["O", 0.696, 0.9974, 0.0089], ["O", 0.3016, 0.8787, 0.2013], ["O", 0.0299, 0.1109, 0.532], ["Si", 0.5807, 0.1804, 0.7147], ["O", 0.3497, 0.9606, 0.6343], ["O", 0.1354, 0.9772, 0.6961], ["Sc", 0.7984, 0.4394, 0.6705], ["Sc", 0.5745, 0.4069, 0.9214], ["Si", 0.1326, 0.4689, 0.1557], ["O", 0.7144, 0.736, 0.4267], ["Sc", 0.1952, 0.5319, 0.4098], ["Sc", 0.5109, 0.8718, 0.6159], ["O", 0.7963, 0.5182, 0.2493], ["Sc", 0.3505, 0.2996, 0.2213], ["Sc", 0.0229, 0.3346, 0.9226], ["O", 0.4775, 0.6973, 0.5457], ["O", 0.8847, 0.0278, 0.7559], ["O", 0.3245, 0.1613, 0.0859], ["O", 0.1423, 0.7604, 0.5907], ["Sc", 0.6426, 0.4161, 0.2211], ["O", 0.7019, 0.8518, 0.6481], ["O", 0.2538, 0.3522, 0.3975], ["O", 0.8683, 0.9565, 0.4451], ["O", 0.4605, 0.9285, 0.9945], ["Sc", 0.9434, 0.9068, 0.1405], ["Sc", 0.0253, 0.1771, 0.1465], ["O", 0.8821, 0.0715, 0.2075], ["Si", 0.2617, 0.0619, 0.6945], ["O", 0.6461, 0.3128, 0.0642], ["O", 0.0247, 0.2438, 0.3263], ["Sc", 0.2838, 0.9848, 0.039], ["Sc", 0.1717, 0.1862, 0.4317], ["O", 0.274, 0.4866, 0.205], ["Sc", 0.3123, 0.5283, 0.973], ["Sc", 0.4943, 0.0865, 0.3777], ["Sc", 0.4208, 0.721, 0.2394], ["Si", 0.7685, 0.745, 0.5737], ["O", 0.2898, 0.0778, 0.8474], ["Sc", 0.3851, 0.3324, 0.5388], ["O", 0.3228, 0.1412, 0.3435], ["O", 0.9647, 0.3844, 0.7456], ["Sc", 0.411, 0.5928, 0.686], ["Sc", 0.7468, 0.1716, 0.1127], ["Sc", 0.7518, 0.93, 0.83], ["Sc", 0.5084, 0.7299, 0.945], ["O", 0.9171, 0.7665, 0.5761], ["O", 0.5277, 0.9197, 0.429], ["O", 0.2511, 0.6215, 0.7989], ["O", 0.214, 0.3808, 0.8596], ["O", 0.584, 0.0475, 0.2061], ["O", 0.7042, 0.2664, 0.6955], ["O", 0.5129, 0.1913, 0.569], ["O", 0.8661, 0.2827, 0.5253], ["O", 0.5522, 0.5882, 0.2882], ["O", 0.2458, 0.7004, 0.3355], ["O", 0.0932, 0.0283, 0.0674], ["O", 0.4343, 0.7757, 0.7727], ["O", 0.7687, 0.2826, 0.2851], ["O", 0.7431, 0.6152, 0.6335], ["Sc", 0.5987, 0.5785, 0.4781], ["O", 0.2606, 0.1905, 0.6175], ["O", 0.6894, 0.7427, 0.8855], ["Si", 0.1808, 0.8181, 0.2651], ["Si", 0.7457, 0.6137, 0.9382], ["O", 0.1111, 0.9147, 0.3552], ["O", 0.0783, 0.7763, 0.1546], ["O", 0.173, 0.8516, 0.9121], ["O", 0.5131, 0.3107, 0.3363], ["O", 0.511, 0.455, 0.5904], ["O", 0.6049, 0.0412, 0.7482], ["O", 0.8761, 0.6343, 0.0068], ["O", 0.6436, 0.5788, 0.0476], ["O", 0.2734, 0.4853, 0.5916], ["O", 0.0516, 0.4947, 0.2795], ["Sc", 0.8812, 0.1343, 0.3971], ["Sc", 0.6692, 0.2757, 0.4772], ["O", 0.0157, 0.6386, 0.7656], ["O", 0.4141, 0.3814, 0.0339], ["O", 0.8059, 0.8316, 0.2206], ["O", 0.0363, 0.5478, 0.5358], ["Sc", 0.0367, 0.7105, 0.962], ["O", 0.8969, 0.2451, 0.029], ["Sc", 0.1422, 0.4866, 0.7237], ["Sc", 0.7079, 0.9229, 0.3597], ["Sc", 0.0434, 0.9974, 0.8719], ["Sc", 0.7199, 0.6755, 0.2136], ["O", 0.4955, 0.258, 0.8143], ["O", 0.3802, 0.6746, 0.0647], ["O", 0.9243, 0.8726, 0.9476], ["O", 0.734, 0.4909, 0.8472], ["Sc", 0.3326, 0.2468, 0.9198], ["O", 0.4715, 0.5498, 0.8635], ["O", 0.732, 0.4483, 0.4711], ["Sc", 0.2516, 0.8118, 0.7502], ["Sc", 0.0301, 0.9243, 0.5241], ["O", 0.1256, 0.3283, 0.1024]]}, "run_times": ["r²SCAN and HSE06 on the channel's crystal in our DFT code (8 atoms): 44 s on 16 vCPUs (Intel Xeon).", "melt and quench of the insulator on the channel with PET-MAD, 10 runs (234 atoms): 721 to 1,499 s each on 16 vCPUs (AMD EPYC, Intel Xeon).", "r²SCAN relaxation of the stack in our DFT code, 10 runs (234 atoms): 256 to 533 s each on 16 vCPUs (AMD EPYC, Intel Xeon).", "melt, quench and vibrations of the glass with PET-MAD, on its energy's gradient, 6 runs (104 atoms): 3,682 to 3,884 s each on 4 vCPUs (AMD EPYC).", "r²SCAN relaxation of the glass in our DFT code, 6 runs (104 atoms): 75 to 709 s each on 16 vCPUs (AMD EPYC, Intel Xeon).", "levels of the glass in our DFT code, once with HSE06 and twice with dielectric-dependent PBE0, 6 runs (104 atoms): 273 to 577 s each on 16 vCPUs (AMD EPYC, Intel Xeon)."]}